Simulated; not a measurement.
{"material": "amorphous Ga₀.₈Ti₀.₂O₁.₆ on 4H-SiC", "family": "amorphous insulators on GaN and silicon carbide", "design": {"channel": "4H-SiC", "host": "Ga", "guest": "Ti", "share": 0.2, "nitrogen": 0}, "what": "one periodic stack of amorphous Ga₀.₈Ti₀.₂O₁.₆ and 4H-SiC(0001), with two interfaces", "formula": "Ga32Ti8C120H24O76Si120", "method": "Quenched from the melt with the learned potential PET-MAD, and partly relaxed in r²SCAN with the channel's inner planes held. The barriers use this stack's line-up, HSE06 edges for the channel, and dielectric-dependent PBE0 edges for the vibrating glass. The channel is two mirrored halves, whose backs are capped with hydrogen and face each other across a gap.", "check_against_measurements": {"summary": "Barriers for holes were compared with 18 photoemission values from three groups, mostly of simple oxides on GaN. A change of insulator within one group's values was 0.63 eV off, against 1.03 eV for predicting no change, but among the metal oxides alone it was hardly better than predicting no change. Barriers for electrons failed the same check (1.6 eV off, no better than no change), and oxynitrides, the interface's own dipole and the other properties are unchecked.", "properties": {"barrier for holes": {"bar": "missed, with an error in a change of 0.63 eV, where 0.5 was allowed and predicting no change gives 1.03", "least_change_taken_as_resolved": "0.65 eV"}}, "failed": {"barrier for electrons": "an error in a change of 1.63 eV, against a bar of 0.50 and 1.60 for predicting no change"}}, "known_limit": "Against 12 measured cases on GaN and SiC, ten of this method's conduction edges were within about 0.8 eV, as often high as low. MgO's was about 3 eV too low, and that of an oxide of Al and Ti 1.5 eV too high. So a change in the barrier for electrons between insulators was no better than predicting none.", "caveats": ["By our own rule, a cell is partly crystallised if its cations' strongest Bragg peak is over half a perfect crystal's. Glassy ones have 0.15 to 0.4 of it, and some lie between.", "The hybrid's gaps of these glasses can miss those of real films by about 2 eV either way. Silica's is 9.9 eV against a measured 8.9 (Afanas'ev and Stesmans, 2000), and MgO's barriers on GaN are 2.3 eV for holes and 0.1 for electrons, against a measured 1.2 and 2.8 (Supardan and colleagues, 2019)."], "quench_ps": 13.8, "partly_crystallised": false, "strongest_bragg_peak_of_the_cations": 0.197, "barriers_ev": {"electrons": -0.813, "holes": 2.689}, "r2scan_gap_at_one_k_point_ev": 1.475, "largest_force_left_ev_angstrom": 0.05, "structure_from_learned_potential": {"lattice_angstrom": [[9.228, 5.328, 0.0], [-9.228, 5.328, 0.0], [0.0, 0.0, 44.636]], "sites_fractional": [["Si", 0.9987, 0.5033, 0.6131], ["Si", 0.168, 0.8354, 0.6144], ["Si", 0.0034, 0.0048, 0.6158], ["Si", 0.1644, 0.3376, 0.6141], ["Si", 0.3294, 0.6678, 0.6152], ["Si", 0.3355, 0.1701, 0.6135], ["Si", 0.4955, 0.5002, 0.6138], ["Si", 0.6688, 0.8403, 0.6161], ["Si", 0.4986, 0.0017, 0.6144], ["Si", 0.6642, 0.3376, 0.6142], ["Si", 0.833, 0.6672, 0.6155], ["Si", 0.8314, 0.1719, 0.6113], ["C", 0.1657, 0.6691, 0.5998], ["C", 0.3321, 0.0016, 0.5997], ["C", 0.1679, 0.1713, 0.6007], ["C", 0.3309, 0.5032, 0.5999], ["C", 0.4989, 0.8339, 0.6011], ["C", 0.4993, 0.3364, 0.5991], ["C", 0.6657, 0.6701, 0.6017], ["C", 0.8353, 0.0037, 0.6003], ["C", 0.6629, 0.1692, 0.5994], ["C", 0.8322, 0.5012, 0.5996], ["C", 0.0005, 0.836, 0.6011], ["C", 0.9998, 0.3373, 0.599], ["Si", 0.1666, 0.6672, 0.5576], ["Si", 0.3329, 0.0001, 0.5577], ["Si", 0.1667, 0.1674, 0.558], ["Si", 0.3329, 0.5007, 0.5577], ["Si", 0.4997, 0.833, 0.5584], ["Si", 0.5, 0.3338, 0.5574], ["Si", 0.6665, 0.6675, 0.5586], ["Si", 0.8337, 0.9999, 0.5579], ["Si", 0.6654, 0.1671, 0.5575], ["Si", 0.8329, 0.5001, 0.5577], ["Si", 0.0001, 0.8339, 0.5584], ["Si", 0.0003, 0.3342, 0.5571], ["C", 0.1667, 0.5, 0.5436], ["C", 0.3333, 0.8333, 0.5436], ["C", 0.1667, 1.0, 0.5436], ["C", 0.3333, 0.3333, 0.5436], ["C", 0.5, 0.6667, 0.5436], ["C", 0.5, 0.1667, 0.5436], ["C", 0.6667, 0.5, 0.5436], ["C", 0.8333, 0.8333, 0.5436], ["C", 0.6667, 1.0, 0.5436], ["C", 0.8333, 0.3333, 0.5436], ["C", 0.0, 0.6667, 0.5436], ["C", 0.0, 0.1667, 0.5436], ["Si", 0.1667, 0.5, 0.5011], ["Si", 0.3333, 0.8333, 0.5011], ["Si", 0.1667, 1.0, 0.5011], ["Si", 0.3333, 0.3333, 0.5011], ["Si", 0.5, 0.6667, 0.5011], ["Si", 0.5, 0.1667, 0.5011], ["Si", 0.6667, 0.5, 0.5011], ["Si", 0.8333, 0.8333, 0.5011], ["Si", 0.6667, 1.0, 0.5011], ["Si", 0.8333, 0.3333, 0.5011], ["Si", 0.0, 0.6667, 0.5011], ["Si", 0.0, 0.1667, 0.5011], ["C", 0.1667, 0.6667, 0.487], ["C", 0.3333, 0.0, 0.487], ["C", 0.1667, 0.1667, 0.487], ["C", 0.3333, 0.5, 0.487], ["C", 0.5, 0.8333, 0.487], ["C", 0.5, 0.3333, 0.487], ["C", 0.6667, 0.6667, 0.487], ["C", 0.8333, 0.0, 0.487], ["C", 0.6667, 0.1667, 0.487], ["C", 0.8333, 0.5, 0.487], ["C", 0.0, 0.8333, 0.487], ["C", 0.0, 0.3333, 0.487], ["Si", 0.1667, 0.6667, 0.4447], ["Si", 0.3333, 0.0, 0.4447], ["Si", 0.1667, 0.1667, 0.4447], ["Si", 0.3333, 0.5, 0.4447], ["Si", 0.5, 0.8333, 0.4447], ["Si", 0.5, 0.3333, 0.4447], ["Si", 0.6667, 0.6667, 0.4447], ["Si", 0.8333, 0.0, 0.4447], ["Si", 0.6667, 0.1667, 0.4447], ["Si", 0.8333, 0.5, 0.4447], ["Si", 0.0, 0.8333, 0.4447], ["Si", 0.0, 0.3333, 0.4447], ["C", 1.0, 0.5, 0.4307], ["C", 0.1667, 0.8333, 0.4307], ["C", 0.0, 0.0, 0.4307], ["C", 0.1667, 0.3333, 0.4307], ["C", 0.3333, 0.6667, 0.4307], ["C", 0.3333, 0.1667, 0.4307], ["C", 0.5, 0.5, 0.4307], ["C", 0.6667, 0.8333, 0.4307], ["C", 0.5, 1.0, 0.4307], ["C", 0.6667, 0.3333, 0.4307], ["C", 0.8333, 0.6667, 0.4307], ["C", 0.8333, 0.1667, 0.4307], ["Si", 1.0, 0.5, 0.3883], ["Si", 0.1667, 0.8333, 0.3883], ["Si", 0.0, 0.0, 0.3883], ["Si", 0.1667, 0.3333, 0.3883], ["Si", 0.3333, 0.6667, 0.3883], ["Si", 0.3333, 0.1667, 0.3883], ["Si", 0.5, 0.5, 0.3883], ["Si", 0.6667, 0.8333, 0.3883], ["Si", 0.5, 1.0, 0.3883], ["Si", 0.6667, 0.3333, 0.3883], ["Si", 0.8333, 0.6667, 0.3883], ["Si", 0.8333, 0.1667, 0.3883], ["C", 0.1667, 0.6667, 0.3742], ["C", 0.3333, 0.0, 0.3742], ["C", 0.1667, 0.1667, 0.3742], ["C", 0.3333, 0.5, 0.3742], ["C", 0.5, 0.8333, 0.3742], ["C", 0.5, 0.3333, 0.3742], ["C", 0.6667, 0.6667, 0.3742], ["C", 0.8333, 0.0, 0.3742], ["C", 0.6667, 0.1667, 0.3742], ["C", 0.8333, 0.5, 0.3742], ["C", 0.0, 0.8333, 0.3742], ["C", 0.0, 0.3333, 0.3742], ["H", 0.1667, 0.6667, 0.3502], ["H", 0.3333, 0.0, 0.3502], ["H", 0.1667, 0.1667, 0.3502], ["H", 0.3333, 0.5, 0.3502], ["H", 0.5, 0.8333, 0.3502], ["H", 0.5, 0.3333, 0.3502], ["H", 0.6667, 0.6667, 0.3502], ["H", 0.8333, 0.0, 0.3502], ["H", 0.6667, 0.1667, 0.3502], ["H", 0.8333, 0.5, 0.3502], ["H", 0.0, 0.8333, 0.3502], ["H", 0.0, 0.3333, 0.3502], ["Si", 0.9982, 0.4995, 0.0005], ["Si", 0.1689, 0.8352, 0.0], ["Si", 0.9982, 0.9999, 0.0005], ["Si", 0.1684, 0.3338, 0.999], ["Si", 0.3388, 0.6657, 0.9978], ["Si", 0.3298, 0.1655, 0.0006], ["Si", 0.5036, 0.5035, 0.9993], ["Si", 0.6685, 0.8381, 0.001], ["Si", 0.4967, 0.0001, 0.999], ["Si", 0.6655, 0.3328, 0.0002], ["Si", 0.8351, 0.6684, 1.0], ["Si", 0.8329, 0.1648, 0.0003], ["C", 0.1689, 0.6661, 0.0125], ["C", 0.3325, 0.0005, 0.0145], ["C", 0.1649, 0.1675, 0.0142], ["C", 0.3343, 0.4992, 0.0135], ["C", 0.4991, 0.8341, 0.0136], ["C", 0.499, 0.334, 0.0132], ["C", 0.6688, 0.6696, 0.014], ["C", 0.834, 0.0015, 0.0148], ["C", 0.666, 0.1654, 0.0139], ["C", 0.8328, 0.5003, 0.0146], ["C", 0.002, 0.8347, 0.0142], ["C", 0.0007, 0.3337, 0.0133], ["Si", 0.1674, 0.6666, 0.0558], ["Si", 0.3331, 0.9999, 0.0565], ["Si", 0.1664, 0.167, 0.0564], ["Si", 0.3335, 0.4999, 0.0559], ["Si", 0.4994, 0.8333, 0.056], ["Si", 0.4998, 0.3336, 0.056], ["Si", 0.667, 0.667, 0.0563], ["Si", 0.8333, 0.0003, 0.0568], ["Si", 0.6664, 0.1661, 0.0562], ["Si", 0.8333, 0.5001, 0.0565], ["Si", 0.0005, 0.8336, 0.0563], ["Si", 0.0002, 0.3335, 0.0561], ["C", 0.1667, 0.5, 0.0704], ["C", 0.3333, 0.8333, 0.0704], ["C", 0.1667, 1.0, 0.0704], ["C", 0.3333, 0.3333, 0.0704], ["C", 0.5, 0.6667, 0.0704], ["C", 0.5, 0.1667, 0.0704], ["C", 0.6667, 0.5, 0.0704], ["C", 0.8333, 0.8333, 0.0704], ["C", 0.6667, 1.0, 0.0704], ["C", 0.8333, 0.3333, 0.0704], ["C", 0.0, 0.6667, 0.0704], ["C", 0.0, 0.1667, 0.0704], ["Si", 0.1667, 0.5, 0.1128], ["Si", 0.3333, 0.8333, 0.1128], ["Si", 0.1667, 1.0, 0.1128], ["Si", 0.3333, 0.3333, 0.1128], ["Si", 0.5, 0.6667, 0.1128], ["Si", 0.5, 0.1667, 0.1128], ["Si", 0.6667, 0.5, 0.1128], ["Si", 0.8333, 0.8333, 0.1128], ["Si", 0.6667, 1.0, 0.1128], ["Si", 0.8333, 0.3333, 0.1128], ["Si", 0.0, 0.6667, 0.1128], ["Si", 0.0, 0.1667, 0.1128], ["C", 0.1667, 0.6667, 0.1269], ["C", 0.3333, 0.0, 0.1269], ["C", 0.1667, 0.1667, 0.1269], ["C", 0.3333, 0.5, 0.1269], ["C", 0.5, 0.8333, 0.1269], ["C", 0.5, 0.3333, 0.1269], ["C", 0.6667, 0.6667, 0.1269], ["C", 0.8333, 0.0, 0.1269], ["C", 0.6667, 0.1667, 0.1269], ["C", 0.8333, 0.5, 0.1269], ["C", 0.0, 0.8333, 0.1269], ["C", 0.0, 0.3333, 0.1269], ["Si", 0.1667, 0.6667, 0.1692], ["Si", 0.3333, 0.0, 0.1692], ["Si", 0.1667, 0.1667, 0.1692], ["Si", 0.3333, 0.5, 0.1692], ["Si", 0.5, 0.8333, 0.1692], ["Si", 0.5, 0.3333, 0.1692], ["Si", 0.6667, 0.6667, 0.1692], ["Si", 0.8333, 0.0, 0.1692], ["Si", 0.6667, 0.1667, 0.1692], ["Si", 0.8333, 0.5, 0.1692], ["Si", 0.0, 0.8333, 0.1692], ["Si", 0.0, 0.3333, 0.1692], ["C", 1.0, 0.5, 0.1832], ["C", 0.1667, 0.8333, 0.1832], ["C", 0.0, 0.0, 0.1832], ["C", 0.1667, 0.3333, 0.1832], ["C", 0.3333, 0.6667, 0.1832], ["C", 0.3333, 0.1667, 0.1832], ["C", 0.5, 0.5, 0.1832], ["C", 0.6667, 0.8333, 0.1832], ["C", 0.5, 1.0, 0.1832], ["C", 0.6667, 0.3333, 0.1832], ["C", 0.8333, 0.6667, 0.1832], ["C", 0.8333, 0.1667, 0.1832], ["Si", 1.0, 0.5, 0.2256], ["Si", 0.1667, 0.8333, 0.2256], ["Si", 0.0, 0.0, 0.2256], ["Si", 0.1667, 0.3333, 0.2256], ["Si", 0.3333, 0.6667, 0.2256], ["Si", 0.3333, 0.1667, 0.2256], ["Si", 0.5, 0.5, 0.2256], ["Si", 0.6667, 0.8333, 0.2256], ["Si", 0.5, 1.0, 0.2256], ["Si", 0.6667, 0.3333, 0.2256], ["Si", 0.8333, 0.6667, 0.2256], ["Si", 0.8333, 0.1667, 0.2256], ["C", 0.1667, 0.6667, 0.2398], ["C", 0.3333, 0.0, 0.2398], ["C", 0.1667, 0.1667, 0.2398], ["C", 0.3333, 0.5, 0.2398], ["C", 0.5, 0.8333, 0.2398], ["C", 0.5, 0.3333, 0.2398], ["C", 0.6667, 0.6667, 0.2398], ["C", 0.8333, 0.0, 0.2398], ["C", 0.6667, 0.1667, 0.2398], ["C", 0.8333, 0.5, 0.2398], ["C", 0.0, 0.8333, 0.2398], ["C", 0.0, 0.3333, 0.2398], ["H", 0.1667, 0.6667, 0.2637], ["H", 0.3333, 0.0, 0.2637], ["H", 0.1667, 0.1667, 0.2637], ["H", 0.3333, 0.5, 0.2637], ["H", 0.5, 0.8333, 0.2637], ["H", 0.5, 0.3333, 0.2637], ["H", 0.6667, 0.6667, 0.2637], ["H", 0.8333, 0.0, 0.2637], ["H", 0.6667, 0.1667, 0.2637], ["H", 0.8333, 0.5, 0.2637], ["H", 0.0, 0.8333, 0.2637], ["H", 0.0, 0.3333, 0.2637], ["O", 0.2393, 0.5208, 0.8179], ["Ti", 0.9749, 0.475, 0.8904], ["Ga", 0.3511, 0.0112, 0.6721], ["Ga", 0.0028, 0.6801, 0.9456], ["Ga", 0.996, 0.1347, 0.7676], ["O", 0.3442, 0.1487, 0.7539], ["O", 0.6698, 0.3301, 0.9639], ["O", 0.1465, 0.4958, 0.698], ["O", 0.8919, 0.8794, 0.7067], ["O", 0.7653, 0.6357, 0.857], ["O", 0.4161, 0.5901, 0.9101], ["O", 0.5034, 0.6971, 0.7976], ["O", 0.2544, 0.4349, 0.7538], ["O", 0.1861, 0.1445, 0.859], ["O", 0.17, 0.8331, 0.9625], ["Ga", 0.0516, 0.3957, 0.828], ["O", 0.3343, 0.3429, 0.6979], ["O", 0.2005, 0.0025, 0.6998], ["Ga", 0.6385, 0.1329, 0.8937], ["O", 0.8197, 0.9565, 0.8537], ["O", 0.9863, 0.6441, 0.6993], ["O", 0.0287, 0.7458, 0.8117], ["O", 0.6023, 0.0037, 0.8], ["Ga", 0.1396, 0.1284, 0.9387], ["Ga", 0.4937, 0.8257, 0.7105], ["O", 0.3503, 0.1693, 0.6503], ["O", 0.9845, 0.4962, 0.9627], ["O", 0.6923, 0.3166, 0.7528], ["O", 0.1037, 0.1358, 0.7352], ["Ga", 0.4043, 0.6833, 0.8342], ["Ga", 0.7611, 0.0297, 0.6741], ["O", 0.532, 0.6432, 0.8548], ["O", 0.6662, 0.0008, 0.9112], ["Ga", 0.6621, 0.2128, 0.7118], ["O", 0.8008, 0.3196, 0.9063], ["O", 0.3263, 0.8408, 0.7059], ["Ti", 0.78, 0.0998, 0.8286], ["O", 0.8316, 0.0015, 0.7884], ["Ga", 0.8598, 0.3469, 0.7696], ["O", 0.9426, 0.1533, 0.6923], ["Ga", 0.1114, 0.7318, 0.7785], ["O", 0.3081, 0.6517, 0.6523], ["Ga", 0.3015, 0.2894, 0.7375], ["O", 0.4803, 1.0, 0.9629], ["O", 0.4669, 0.477, 0.65], ["Ti", 0.5695, 0.487, 0.8415], ["Ga", 0.4889, 0.3363, 0.6762], ["O", 0.4706, 0.6465, 0.6986], ["Ga", 0.9825, 0.3349, 0.6738], ["O", 0.0009, 0.5051, 0.6505], ["Ga", 0.664, 0.4675, 0.7673], ["O", 0.2804, 0.2921, 0.9132], ["O", 0.2102, 0.0232, 0.9141], ["Ga", 0.7162, 0.7746, 0.8724], ["O", 0.8374, 0.6577, 0.6511], ["O", 0.8762, 0.2878, 0.8067], ["O", 0.1106, 0.4455, 0.9046], ["O", 0.6439, 0.4888, 0.6993], ["Ga", 0.883, 0.6034, 0.8311], ["O", 0.8353, 0.1663, 0.9629], ["O", 0.4808, 0.1682, 0.7004], ["O", 0.3587, 0.0942, 0.819], ["Ga", 0.157, 0.6756, 0.6776], ["Ga", 0.3747, 0.5048, 0.7861], ["O", 0.5183, 0.524, 0.9627], ["Ga", 0.3246, 0.4957, 0.6749], ["O", 0.706, 0.4844, 0.8086], ["O", 0.7674, 0.6473, 0.7475], ["O", 0.9787, 0.0867, 0.9119], ["O", 0.9727, 0.5031, 0.8486], ["Ga", 0.8113, 0.5092, 0.6767], ["O", 0.7137, 0.7792, 0.9132], ["Ti", 0.2773, 0.9821, 0.735], ["O", 0.4712, 0.1309, 0.9051], ["Ga", 0.999, 0.1015, 0.8713], ["O", 0.4114, 0.3958, 0.8145], ["O", 0.155, 0.3507, 0.651], ["O", 0.8296, 0.1885, 0.6477], ["O", 0.0891, 0.8431, 0.749], ["Ti", 0.4115, 0.9632, 0.8104], ["Ga", 0.932, 0.7464, 0.7236], ["Ti", 0.5404, 0.6758, 0.939], ["O", 0.1247, 0.2134, 0.799], ["O", 0.9876, 0.005, 0.964], ["Ga", 0.2524, 0.4495, 0.9286], ["O", 0.1904, 0.8363, 0.6515], ["Ga", 0.8175, 0.3186, 0.9472], ["O", 0.6795, 0.8634, 0.6526], ["Ti", 0.0379, 0.0446, 0.694], ["O", 0.1699, 0.3247, 0.9618], ["O", 0.3683, 0.8295, 0.8394], ["Ti", 0.3345, 0.1919, 0.8894], ["Ga", 0.6418, 0.8717, 0.7783], ["O", 0.3585, 0.6567, 0.9616], ["O", 0.4971, 0.344, 0.8672], ["O", 0.0321, 0.5392, 0.7641], ["Ga", 0.5958, 0.6124, 0.7231], ["O", 0.3096, 0.1498, 0.964], ["O", 0.5946, 0.7929, 0.7415], ["Ga", 0.2607, 0.1938, 0.8188], ["O", 0.3118, 0.8679, 0.7754], ["O", 0.8475, 0.6728, 0.9637], ["Ga", 0.3537, 0.0257, 0.94], ["O", 0.8321, 0.3519, 0.696], ["O", 0.657, 0.3527, 0.6507], ["Ga", 0.1067, 0.4515, 0.7377], ["O", 0.4962, 0.0028, 0.6507], ["O", 0.95, 0.2687, 0.7484], ["O", 0.4939, 0.4619, 0.7553], ["O", 0.673, 0.851, 0.9643], ["O", 0.6435, 0.0244, 0.7056], ["O", 0.9651, 0.2349, 0.8525], ["Ga", 0.7999, 0.9833, 0.9333], ["O", 0.6643, 0.1232, 0.8527], ["O", 0.9941, 0.635, 0.9069], ["O", 0.0174, 0.0149, 0.6521]]}, "structure_after_r2scan": {"lattice_angstrom": [[9.228, 5.328, 0.0], [-9.228, 5.328, 0.0], [0.0, 0.0, 44.636]], "sites_fractional": [["Si", 0.9974, 0.4989, 0.6124], ["Si", 0.1678, 0.8323, 0.6142], ["Si", 0.003, 0.0008, 0.6153], ["Si", 0.1638, 0.3337, 0.6139], ["Si", 0.329, 0.6644, 0.6151], ["Si", 0.3349, 0.1673, 0.6131], ["Si", 0.4951, 0.4974, 0.6138], ["Si", 0.6682, 0.8365, 0.6159], ["Si", 0.4987, 0.9989, 0.6142], ["Si", 0.6641, 0.335, 0.6135], ["Si", 0.8332, 0.6643, 0.6154], ["Si", 0.8308, 0.1683, 0.6112], ["C", 0.1651, 0.6659, 0.5999], ["C", 0.332, 0.999, 0.5998], ["C", 0.1674, 0.1683, 0.6006], ["C", 0.3306, 0.5004, 0.6], ["C", 0.4984, 0.8311, 0.6012], ["C", 0.4988, 0.334, 0.5991], ["C", 0.6655, 0.667, 0.6019], ["C", 0.8348, 0.0008, 0.6004], ["C", 0.663, 0.1667, 0.5995], ["C", 0.8319, 0.4988, 0.5994], ["C", 0.0003, 0.8329, 0.6011], ["C", 0.9991, 0.3337, 0.599], ["Si", 0.1665, 0.6667, 0.5575], ["Si", 0.3329, 0.9996, 0.5576], ["Si", 0.1667, 0.1669, 0.5579], ["Si", 0.3329, 0.5003, 0.5577], ["Si", 0.4996, 0.8324, 0.5583], ["Si", 0.4999, 0.3335, 0.5573], ["Si", 0.6664, 0.6669, 0.5585], ["Si", 0.8336, 0.9995, 0.5579], ["Si", 0.6654, 0.1666, 0.5574], ["Si", 0.8329, 0.4997, 0.5574], ["Si", 0.0001, 0.8332, 0.5582], ["Si", 0.0001, 0.3335, 0.557], ["C", 0.1667, 0.5, 0.5436], ["C", 0.3333, 0.8333, 0.5436], ["C", 0.1667, 1.0, 0.5436], ["C", 0.3333, 0.3333, 0.5436], ["C", 0.5, 0.6667, 0.5436], ["C", 0.5, 0.1667, 0.5436], ["C", 0.6667, 0.5, 0.5436], ["C", 0.8333, 0.8333, 0.5436], ["C", 0.6667, 1.0, 0.5436], ["C", 0.8333, 0.3333, 0.5436], ["C", 0.0, 0.6667, 0.5436], ["C", 0.0, 0.1667, 0.5436], ["Si", 0.1667, 0.5, 0.5011], ["Si", 0.3333, 0.8333, 0.5011], ["Si", 0.1667, 1.0, 0.5011], ["Si", 0.3333, 0.3333, 0.5011], ["Si", 0.5, 0.6667, 0.5011], ["Si", 0.5, 0.1667, 0.5011], ["Si", 0.6667, 0.5, 0.5011], ["Si", 0.8333, 0.8333, 0.5011], ["Si", 0.6667, 1.0, 0.5011], ["Si", 0.8333, 0.3333, 0.5011], ["Si", 0.0, 0.6667, 0.5011], ["Si", 0.0, 0.1667, 0.5011], ["C", 0.1667, 0.6667, 0.487], ["C", 0.3333, 0.0, 0.487], ["C", 0.1667, 0.1667, 0.487], ["C", 0.3333, 0.5, 0.487], ["C", 0.5, 0.8333, 0.487], ["C", 0.5, 0.3333, 0.487], ["C", 0.6667, 0.6667, 0.487], ["C", 0.8333, 0.0, 0.487], ["C", 0.6667, 0.1667, 0.487], ["C", 0.8333, 0.5, 0.487], ["C", 0.0, 0.8333, 0.487], ["C", 0.0, 0.3333, 0.487], ["Si", 0.1667, 0.6667, 0.4447], ["Si", 0.3333, 0.0, 0.4447], ["Si", 0.1667, 0.1667, 0.4447], ["Si", 0.3333, 0.5, 0.4447], ["Si", 0.5, 0.8333, 0.4447], ["Si", 0.5, 0.3333, 0.4447], ["Si", 0.6667, 0.6667, 0.4447], ["Si", 0.8333, 0.0, 0.4447], ["Si", 0.6667, 0.1667, 0.4447], ["Si", 0.8333, 0.5, 0.4447], ["Si", 0.0, 0.8333, 0.4447], ["Si", 0.0, 0.3333, 0.4447], ["C", 1.0, 0.5, 0.4307], ["C", 0.1667, 0.8333, 0.4307], ["C", 0.0, 0.0, 0.4307], ["C", 0.1667, 0.3333, 0.4307], ["C", 0.3333, 0.6667, 0.4307], ["C", 0.3333, 0.1667, 0.4307], ["C", 0.5, 0.5, 0.4307], ["C", 0.6667, 0.8333, 0.4307], ["C", 0.5, 1.0, 0.4307], ["C", 0.6667, 0.3333, 0.4307], ["C", 0.8333, 0.6667, 0.4307], ["C", 0.8333, 0.1667, 0.4307], ["Si", 1.0, 0.5, 0.3883], ["Si", 0.1667, 0.8333, 0.3883], ["Si", 0.0, 0.0, 0.3883], ["Si", 0.1667, 0.3333, 0.3883], ["Si", 0.3333, 0.6667, 0.3883], ["Si", 0.3333, 0.1667, 0.3883], ["Si", 0.5, 0.5, 0.3883], ["Si", 0.6667, 0.8333, 0.3883], ["Si", 0.5, 1.0, 0.3883], ["Si", 0.6667, 0.3333, 0.3883], ["Si", 0.8333, 0.6667, 0.3883], ["Si", 0.8333, 0.1667, 0.3883], ["C", 0.1667, 0.6667, 0.3742], ["C", 0.3333, 0.0, 0.3742], ["C", 0.1667, 0.1667, 0.3742], ["C", 0.3333, 0.5, 0.3742], ["C", 0.5, 0.8333, 0.3742], ["C", 0.5, 0.3333, 0.3742], ["C", 0.6667, 0.6667, 0.3742], ["C", 0.8333, 0.0, 0.3742], ["C", 0.6667, 0.1667, 0.3742], ["C", 0.8333, 0.5, 0.3742], ["C", 0.0, 0.8333, 0.3742], ["C", 0.0, 0.3333, 0.3742], ["H", 0.1667, 0.6667, 0.3502], ["H", 0.3333, 0.0, 0.3502], ["H", 0.1667, 0.1667, 0.3502], ["H", 0.3333, 0.5, 0.3502], ["H", 0.5, 0.8333, 0.3502], ["H", 0.5, 0.3333, 0.3502], ["H", 0.6667, 0.6667, 0.3502], ["H", 0.8333, 0.0, 0.3502], ["H", 0.6667, 0.1667, 0.3502], ["H", 0.8333, 0.5, 0.3502], ["H", 0.0, 0.8333, 0.3502], ["H", 0.0, 0.3333, 0.3502], ["Si", 0.9985, 0.498, 0.0005], ["Si", 0.1691, 0.8337, 0.0003], ["Si", 0.9979, 0.9984, 0.0005], ["Si", 0.1691, 0.333, 0.9984], ["Si", 0.3409, 0.6675, 0.9986], ["Si", 0.33, 0.1638, 0.0004], ["Si", 0.5032, 0.5021, 0.9996], ["Si", 0.669, 0.8364, 0.0012], ["Si", 0.4983, 0.9994, 0.9995], ["Si", 0.6657, 0.3318, 0.0002], ["Si", 0.8354, 0.6669, 1.0], ["Si", 0.8334, 0.1639, 0.0004], ["C", 0.1692, 0.6653, 0.0125], ["C", 0.333, 0.9996, 0.0145], ["C", 0.1654, 0.1666, 0.0138], ["C", 0.3343, 0.4986, 0.0133], ["C", 0.5012, 0.8347, 0.0141], ["C", 0.4988, 0.3325, 0.013], ["C", 0.6689, 0.6679, 0.0139], ["C", 0.8344, 0.0003, 0.0148], ["C", 0.6667, 0.1651, 0.014], ["C", 0.8332, 0.4992, 0.0145], ["C", 0.0021, 0.8338, 0.0141], ["C", 0.0019, 0.3329, 0.0131], ["Si", 0.1673, 0.6662, 0.0559], ["Si", 0.3331, 0.9997, 0.0565], ["Si", 0.1664, 0.1668, 0.0562], ["Si", 0.3333, 0.4995, 0.0559], ["Si", 0.5, 0.8336, 0.0563], ["Si", 0.4997, 0.3333, 0.056], ["Si", 0.6671, 0.6667, 0.0563], ["Si", 0.8332, 0.0001, 0.0568], ["Si", 0.6665, 0.166, 0.0562], ["Si", 0.8332, 0.4998, 0.0565], ["Si", 0.0005, 0.8335, 0.0563], ["Si", 0.0005, 0.3333, 0.0561], ["C", 0.1667, 0.5, 0.0704], ["C", 0.3333, 0.8333, 0.0704], ["C", 0.1667, 1.0, 0.0704], ["C", 0.3333, 0.3333, 0.0704], ["C", 0.5, 0.6667, 0.0704], ["C", 0.5, 0.1667, 0.0704], ["C", 0.6667, 0.5, 0.0704], ["C", 0.8333, 0.8333, 0.0704], ["C", 0.6667, 1.0, 0.0704], ["C", 0.8333, 0.3333, 0.0704], ["C", 0.0, 0.6667, 0.0704], ["C", 0.0, 0.1667, 0.0704], ["Si", 0.1667, 0.5, 0.1128], ["Si", 0.3333, 0.8333, 0.1128], ["Si", 0.1667, 1.0, 0.1128], ["Si", 0.3333, 0.3333, 0.1128], ["Si", 0.5, 0.6667, 0.1128], ["Si", 0.5, 0.1667, 0.1128], ["Si", 0.6667, 0.5, 0.1128], ["Si", 0.8333, 0.8333, 0.1128], ["Si", 0.6667, 1.0, 0.1128], ["Si", 0.8333, 0.3333, 0.1128], ["Si", 0.0, 0.6667, 0.1128], ["Si", 0.0, 0.1667, 0.1128], ["C", 0.1667, 0.6667, 0.1269], ["C", 0.3333, 0.0, 0.1269], ["C", 0.1667, 0.1667, 0.1269], ["C", 0.3333, 0.5, 0.1269], ["C", 0.5, 0.8333, 0.1269], ["C", 0.5, 0.3333, 0.1269], ["C", 0.6667, 0.6667, 0.1269], ["C", 0.8333, 0.0, 0.1269], ["C", 0.6667, 0.1667, 0.1269], ["C", 0.8333, 0.5, 0.1269], ["C", 0.0, 0.8333, 0.1269], ["C", 0.0, 0.3333, 0.1269], ["Si", 0.1667, 0.6667, 0.1692], ["Si", 0.3333, 0.0, 0.1692], ["Si", 0.1667, 0.1667, 0.1692], ["Si", 0.3333, 0.5, 0.1692], ["Si", 0.5, 0.8333, 0.1692], ["Si", 0.5, 0.3333, 0.1692], ["Si", 0.6667, 0.6667, 0.1692], ["Si", 0.8333, 0.0, 0.1692], ["Si", 0.6667, 0.1667, 0.1692], ["Si", 0.8333, 0.5, 0.1692], ["Si", 0.0, 0.8333, 0.1692], ["Si", 0.0, 0.3333, 0.1692], ["C", 1.0, 0.5, 0.1832], ["C", 0.1667, 0.8333, 0.1832], ["C", 0.0, 0.0, 0.1832], ["C", 0.1667, 0.3333, 0.1832], ["C", 0.3333, 0.6667, 0.1832], ["C", 0.3333, 0.1667, 0.1832], ["C", 0.5, 0.5, 0.1832], ["C", 0.6667, 0.8333, 0.1832], ["C", 0.5, 1.0, 0.1832], ["C", 0.6667, 0.3333, 0.1832], ["C", 0.8333, 0.6667, 0.1832], ["C", 0.8333, 0.1667, 0.1832], ["Si", 1.0, 0.5, 0.2256], ["Si", 0.1667, 0.8333, 0.2256], ["Si", 0.0, 0.0, 0.2256], ["Si", 0.1667, 0.3333, 0.2256], ["Si", 0.3333, 0.6667, 0.2256], ["Si", 0.3333, 0.1667, 0.2256], ["Si", 0.5, 0.5, 0.2256], ["Si", 0.6667, 0.8333, 0.2256], ["Si", 0.5, 1.0, 0.2256], ["Si", 0.6667, 0.3333, 0.2256], ["Si", 0.8333, 0.6667, 0.2256], ["Si", 0.8333, 0.1667, 0.2256], ["C", 0.1667, 0.6667, 0.2398], ["C", 0.3333, 0.0, 0.2398], ["C", 0.1667, 0.1667, 0.2398], ["C", 0.3333, 0.5, 0.2398], ["C", 0.5, 0.8333, 0.2398], ["C", 0.5, 0.3333, 0.2398], ["C", 0.6667, 0.6667, 0.2398], ["C", 0.8333, 0.0, 0.2398], ["C", 0.6667, 0.1667, 0.2398], ["C", 0.8333, 0.5, 0.2398], ["C", 0.0, 0.8333, 0.2398], ["C", 0.0, 0.3333, 0.2398], ["H", 0.1667, 0.6667, 0.2637], ["H", 0.3333, 0.0, 0.2637], ["H", 0.1667, 0.1667, 0.2637], ["H", 0.3333, 0.5, 0.2637], ["H", 0.5, 0.8333, 0.2637], ["H", 0.5, 0.3333, 0.2637], ["H", 0.6667, 0.6667, 0.2637], ["H", 0.8333, 0.0, 0.2637], ["H", 0.6667, 0.1667, 0.2637], ["H", 0.8333, 0.5, 0.2637], ["H", 0.0, 0.8333, 0.2637], ["H", 0.0, 0.3333, 0.2637], ["O", 0.238, 0.497, 0.8186], ["Ti", 0.9722, 0.4693, 0.8912], ["Ga", 0.354, 0.0108, 0.6712], ["Ga", 0.0028, 0.6755, 0.9461], ["Ga", 0.0002, 0.1143, 0.7671], ["O", 0.3493, 0.1308, 0.753], ["O", 0.6689, 0.3284, 0.9638], ["O", 0.145, 0.4823, 0.6981], ["O", 0.8939, 0.8639, 0.7067], ["O", 0.7663, 0.6164, 0.8577], ["O", 0.4096, 0.5817, 0.91], ["O", 0.5022, 0.674, 0.7975], ["O", 0.2566, 0.4174, 0.7536], ["O", 0.1888, 0.1182, 0.858], ["O", 0.1712, 0.8298, 0.9625], ["Ga", 0.0493, 0.3807, 0.8294], ["O", 0.3372, 0.3351, 0.698], ["O", 0.2017, 0.9894, 0.6991], ["Ga", 0.6413, 0.1223, 0.8944], ["O", 0.8192, 0.9346, 0.8537], ["O", 0.9886, 0.6342, 0.6986], ["O", 0.0294, 0.7282, 0.8114], ["O", 0.6075, 0.9798, 0.8012], ["Ga", 0.1404, 0.1175, 0.9386], ["Ga", 0.4994, 0.8179, 0.7125], ["O", 0.3501, 0.1658, 0.65], ["O", 0.9842, 0.4934, 0.9625], ["O", 0.6964, 0.3011, 0.7529], ["O", 0.1064, 0.1192, 0.7341], ["Ga", 0.4039, 0.6588, 0.8344], ["Ga", 0.7589, 0.022, 0.6737], ["O", 0.5334, 0.621, 0.8547], ["O", 0.6715, 0.9932, 0.9122], ["Ga", 0.6627, 0.2035, 0.7116], ["O", 0.7989, 0.3131, 0.9067], ["O", 0.3398, 0.8439, 0.7104], ["Ti", 0.7825, 0.0801, 0.8293], ["O", 0.8386, 0.9831, 0.7885], ["Ga", 0.8626, 0.3282, 0.77], ["O", 0.9416, 0.1397, 0.6922], ["Ga", 0.1143, 0.713, 0.7786], ["O", 0.305, 0.6443, 0.6526], ["Ga", 0.3049, 0.2706, 0.737], ["O", 0.4831, 0.997, 0.9633], ["O", 0.4662, 0.4729, 0.6501], ["Ti", 0.5707, 0.466, 0.8419], ["Ga", 0.4915, 0.3325, 0.6754], ["O", 0.4662, 0.6356, 0.7001], ["Ga", 0.9822, 0.3232, 0.6738], ["O", 0.9981, 0.4962, 0.6501], ["Ga", 0.6668, 0.451, 0.7672], ["O", 0.2764, 0.2761, 0.9113], ["O", 0.2095, 0.0101, 0.9144], ["Ga", 0.7148, 0.7533, 0.8732], ["O", 0.8408, 0.6531, 0.651], ["O", 0.8769, 0.2707, 0.8073], ["O", 0.1062, 0.4311, 0.9027], ["O", 0.6469, 0.4843, 0.6989], ["Ga", 0.883, 0.5883, 0.8309], ["O", 0.8366, 0.1652, 0.9631], ["O", 0.4867, 0.1679, 0.6988], ["O", 0.3717, 0.0758, 0.8199], ["Ga", 0.1473, 0.6579, 0.6744], ["Ga", 0.3729, 0.4793, 0.7865], ["O", 0.5137, 0.5202, 0.9627], ["Ga", 0.3233, 0.4872, 0.6752], ["O", 0.7072, 0.4683, 0.8087], ["O", 0.7703, 0.6314, 0.7482], ["O", 0.9808, 0.0712, 0.9109], ["O", 0.9697, 0.4858, 0.8492], ["Ga", 0.8117, 0.5013, 0.6759], ["O", 0.7094, 0.7662, 0.9136], ["Ti", 0.275, 0.9618, 0.7338], ["O", 0.468, 0.1104, 0.9048], ["Ga", 0.0023, 0.0779, 0.8706], ["O", 0.4135, 0.3736, 0.815], ["O", 0.1539, 0.3437, 0.651], ["O", 0.8292, 0.1819, 0.6479], ["O", 0.0909, 0.8242, 0.7491], ["Ti", 0.416, 0.9387, 0.8113], ["Ga", 0.9323, 0.7312, 0.724], ["Ti", 0.5285, 0.6703, 0.9403], ["O", 0.139, 0.1891, 0.7963], ["O", 0.9861, 0.0003, 0.9638], ["Ga", 0.2481, 0.4286, 0.9255], ["O", 0.1927, 0.8303, 0.6515], ["Ga", 0.8152, 0.3134, 0.9479], ["O", 0.6786, 0.8561, 0.6525], ["Ti", 0.0361, 0.03, 0.6934], ["O", 0.1724, 0.3215, 0.9609], ["O", 0.3719, 0.8067, 0.8405], ["Ti", 0.3345, 0.172, 0.8889], ["Ga", 0.6486, 0.8493, 0.7796], ["O", 0.3677, 0.6672, 0.9625], ["O", 0.4995, 0.3242, 0.8678], ["O", 0.0342, 0.5205, 0.7644], ["Ga", 0.5958, 0.5998, 0.7236], ["O", 0.3092, 0.1436, 0.9636], ["O", 0.6068, 0.7827, 0.7417], ["Ga", 0.2673, 0.168, 0.818], ["O", 0.3134, 0.8422, 0.7775], ["O", 0.8486, 0.671, 0.9636], ["Ga", 0.3507, 0.0129, 0.9409], ["O", 0.8328, 0.3428, 0.6957], ["O", 0.6584, 0.35, 0.6503], ["Ga", 0.1089, 0.4332, 0.7377], ["O", 0.4973, 0.9985, 0.6507], ["O", 0.9536, 0.2504, 0.749], ["O", 0.4968, 0.4453, 0.7555], ["O", 0.674, 0.8444, 0.9643], ["O", 0.6463, 0.0165, 0.7063], ["O", 0.9724, 0.211, 0.8507], ["Ga", 0.8027, 0.9663, 0.9329], ["O", 0.6708, 0.1084, 0.8535], ["O", 0.9981, 0.6324, 0.9072], ["O", 0.0175, 0.0059, 0.6517]]}, "definitions": "The barrier for holes is the channel's valence edge less the insulator's, and that for electrons is the insulator's conduction edge less the channel's. By our own rule, the glass's valence edge passes over one filled level for every 20 anions, which in oxides usually puts it 0.2 to 0.7 eV under the highest, and with nitrogen can put it further. Its conduction edge passes over up to as many empty levels that are spread over fewer than ten atoms.", "run_times": ["r²SCAN and HSE06 on the channel's crystal (8 atoms): 8 s on 16 vCPUs (Intel Xeon).", "melt, quench and vibrations of the glass with PET-MAD, 6 runs (117 atoms): 940 to 2,335 s each on 4 vCPUs (AMD EPYC, Intel Xeon).", "r²SCAN relaxation of the glass in the DFT code, 6 runs (117 atoms): 275 to 607 s each on 16 vCPUs (Intel Xeon).", "levels of the glass in the DFT code, once with HSE06 and twice with dielectric-dependent PBE0, 6 runs (117 atoms): 354 to 518 s each on 16 vCPUs (AMD EPYC, Intel Xeon).", "melt and quench of the insulator on the channel with PET-MAD, 10 runs (284 atoms): 1,188 to 1,996 s each on 16 vCPUs (AMD EPYC).", "r²SCAN relaxation of the stack in the DFT code, 10 runs (380 atoms): 210 to 514 s each on 16 vCPUs (Intel Xeon)."]}